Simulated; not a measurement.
{"formula": "LiBaTl4", "space_group": "Cmcm", "property": "optical response and colour of a metal", "method": {"name": "r²SCAN", "program": "dft", "known_error": "In our tests on 21 metals, its reflectance near 633 nm missed the measured one by 4 percentage points in the median, but by 19 to 28 in copper, TiN and AuAl₂, and in an earlier test by 38 in VN."}, "notes": ["The spectrum is that of independent particles, without local fields or spin–orbit coupling. The free electrons' damping isn't calculated, but taken as 0.1 eV. The transitions between bands are smeared by 0.1 eV, and their lifetimes, which would smooth peaks and dips, are left out.", "A reflectance is a flat surface's at normal incidence, and the colour is that of its mirror reflection in daylight. They and ε are means over polarisations. The film is free-standing and has that mean ε, and the sunlight is AM1.5G. The sphere is far smaller than the wavelength, and a value for a range is a mean over photon energy.", "The lowest plasmon is taken as the first energy at which ε₁ rises through zero with an ε₂ under 2, or under 5 if that zero is sharp. The strongest peak of energy loss can lie far higher. Over 8 eV ε₁ often grazes zero, so the plasmon can be many eV wide, and another zero could have counted. Its energy hasn't been tested against measurement."], "structure": {"cell": {"a": 4.843, "b": 18.396, "c": 7.777}, "sites": [["Li", "4c", 0, 0.2703, 0.25], ["Ba", "4c", 0, 0.6181, 0.25], ["Tl", "4a", 0, 0, 0], ["Tl", "4c", 0, 0.4237, 0.25], ["Tl", "8f", 0, 0.1847, 0.5538]], "relaxed_in": "r²SCAN", "starting_structure": "a calculated one from the Alexandria database"}, "values": {"unscreened_plasma_energy_of_free_electrons_eV": 4.24, "least_unscreened_plasma_energy_over_polarisations_eV": 3.76, "polarisation_of_plasmon_and_onset": "along a", "lowest_plasmon_eV": 9.78, "interband_onset_eV": null, "reflectance_percent": {"450 nm": 69, "550 nm": 71, "633 nm": 74, "650 nm": 74}, "permittivity_at_633_nm": {"ε1": -16, "ε2": 15}, "interband_ε2": {"0.5 eV": 108, "0.75 eV": 76, "1 eV": 52, "1.25 eV": 33, "1.5 eV": 26, "2 eV": 14, "3 eV": 6.8, "5 eV": 3.5}, "plasmonic_quality_−ε1/ε2_at_633_nm": 1.1, "colour_CIELAB": {"L*": 88, "a*": 1, "b*": 2, "C*": 2}, "sunlight_absorbed_by_an_opaque_piece_percent": 26, "daylight_through_a_10_nm_film_percent": 29, "width_of_hyperbolic_range_eV": 0.0, "absorption_of_a_small_sphere_in_water_um2_per_um3": {"400 to 700 nm": 18, "700 to 1350 nm": 3.5}, "mean_interband_ε2_from_800_to_2500_nm": 54}, "ground_state": {"method": "r²SCAN", "program": "dft", "energy_above_hull_meV_per_atom": 20, "magnetic_order": "none"}, "notes_on_the_results": {"notes": ["The free electrons' plasma energy is 4.24 eV (5.0 along a, 3.8 along b and 3.9 along c). The plasmon is given for light polarised along a, where the crystal conducts best. With the transitions between bands, the lowest plasmon lies at 9.78 eV, where that polarisation's ε₁ rises through zero and ε₂, with the free electrons' part, is 0.63.", "For light polarised along a, the ε₂ of the transitions between bands is already over 1 at 0.3 eV, the lowest energy that is looked at, so no onset is given. A clear window, in which it stays under 1 just above the plasmon, is looked for only where the plasmon lies under 5 eV.", "At 633 nm, by axis, ε is −18 + 12i along a, −22 + 15i along b and −7.4 + 18i along c. Depending on the polarisation, it reflects 79% along a, 81% along b and 61% along c, a contrast of 19 points by the unrounded values.", "The absorption of a small sphere of it in water has no strong, clear peak between 0.5 and 5 eV, but rises to 122 μm² per μm³ by 5 eV. The sphere's plasmon needs ε₁ near −3.5 and a small ε₂."]}, "run_times": {"this_property": ["r²SCAN single point with independent-particle optics (12 atoms, 162 k-points, 171 bands, k·p interpolation between the k-points): 3.4 min on 4 vCPUs (Intel Xeon)."]}}